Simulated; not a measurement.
{"formula": "BaIn2Se4", "space_group": "Fddd", "property": "point defect", "of": {"defect": "interstitial Se"}, "method": {"name": "r²SCAN+rVV10 supercell at one k-point, searched from several starting structures in PBEsol, corrected for its size, and set against HSE06's band edges", "program": "VASP 6.6.1, with our DFT code for the band edges and the permittivity, and pydefect 0.10.1 for the correction"}, "notes": ["Charges from +2 to −2 were calculated, in a supercell of 56 atoms whose images lie 13.2 Å apart. There, at one mean-value k-point, away from Γ, VASP relaxed 16 defect structures with PBEsol, and then, with r²SCAN+rVV10, the best at each charge that the defect held. A relaxation stops, often at its first step in the second functional, once it is predicted to gain under 4 meV more in the first or 8 meV in the second, and that gain is counted. One that runs out of steps may have up to 50 meV left. The size correction (after Kumagai and Oba) uses a static permittivity of 8.0 to 10.6 by axis.", "The remaining notes are on the crystal's structure and ground state.", "The gap in r²SCAN+rVV10 is typically 20 to 30% too narrow, by our tests."], "caution": "Some of these results are doubtful; see the notes after them.", "values": {"host_band_gap_eV": 2.67, "stable_charges": [2, 1, 0, -2], "transition_levels": [{"charges": "+2/+1", "above_valence_band_eV": 0.34, "below_conduction_band_eV": 2.33}, {"charges": "+1/0", "above_valence_band_eV": 0.5, "below_conduction_band_eV": 2.17}, {"charges": "0/-2", "above_valence_band_eV": 1.74, "below_conduction_band_eV": 0.94}], "formation_energy_with_fermi_level_at_valence_band_top_eV": {"+2": -0.2, "+1": 0.13, "0": 0.63, "-1": 2.63, "-2": 4.1}, "formation_energy_with_fermi_level_in_mid_gap_eV": 0.63, "growth_for_these_energies": {"favours_the_defect": "most", "chemical_potentials_from_elements_at_0_K_eV": {"Se": 0.0}, "in_equilibrium_with": ["elemental Se"]}, "opposite_growth": {"chemical_potentials_from_elements_at_0_K_eV": {"Se": -1.25}, "in_equilibrium_with": ["solid Ba₂In₂Se₅ from the Materials Project", "solid InSe from the Materials Project"], "adds_to_formation_energy_eV": 1.24}, "unpaired_electrons": {"+2": 0, "+1": 1, "0": 0, "-2": 0}, "capture_of_a_carrier": {"charge_before": -2, "captures": "hole", "zero_phonon_line_eV": 1.48, "relaxation_energy_eV": 0.46, "mean_phonon_energy_meV": 14, "huang_rhys_factor": 31.9, "classical_barrier_to_nonradiative_capture_eV": 0.57, "emission_peak_if_radiative_eV": 1.02, "emission_width_at_300_K_eV": 0.37}}, "structure": {"origin_choice": 2, "cell": {"a": 13.639, "b": 22.529, "c": 22.768}, "sites": [["Ba", "8a", 0.125, 0.125, 0.125], ["Ba", "8b", 0.125, 0.125, 0.625], ["Ba", "16g", 0.125, 0.125, 0.3726], ["In", "32h", 0.0868, 0.3043, 0.2498], ["In", "32h", 0.1245, 0.2613, 0.7507], ["Se", "32h", 0.001, 0.25, 0.3372], ["Se", "32h", 0.0014, 0.2504, 0.6633], ["Se", "32h", 0.0043, 0.0927, 0.2488], ["Se", "32h", 0.0166, 0.0853, 0.7512]], "relaxed_in": "r²SCAN+rVV10", "starting_structure": "a calculated one from the Materials Project"}, "ground_state": {"method": "r²SCAN+rVV10", "program": "our DFT code", "energy_above_hull_meV_per_atom": 0, "magnetic_order": "none"}, "notes_on_the_results": {"notes": ["Aligned by the mean electrostatic potential, HSE06's valence-band top lies 0.27 eV below r²SCAN+rVV10's, and its conduction-band bottom 0.19 eV above r²SCAN+rVV10's, whose gap is 2.21 eV with the supercell's settings. Unless it is said below, a deep level stays put while those edges move, so its depth changes by that edge's shift.", "The level (0/−2) takes more than one electron at once (negative U), and there the charge −1 lies 0.26 eV higher.", "At a charge of −2, it has 2 In at 2.70 Å and 2 Ba at 3.24 Å. At a charge of 0, it has 1 Se at 2.35 Å and 1 In at 2.61 Å, and one Se atom has moved 1.3 Å away from it. At a charge of +1, with one unpaired electron and 46% of the atoms' spin on one Se, it has 1 Se at 2.33 Å and 1 In at 2.70 Å, and one Se atom has moved 0.8 Å away from it. At a charge of +2, it has 2 Se at 2.39 Å and 1 In at 2.89 Å, and one In atom has moved 0.9 Å away from it.", "At a charge of −2 the defect can capture a hole from the valence-band top, which frees 1.48 eV. The atoms then move, by 6.1 amu^½ Å in mass-weighted distance, and give 0.46 eV to phonons, so the emission peaks at 1.02 eV. Of that relaxation, 0.10 eV is the correction for the cell's size, mostly for the ions' polarisation beyond it. The motion and its forces are only those within the cell. By the forces that set off that motion, the phonons' mean energy is 14 meV, and so the Huang–Rhys factor is 32. That makes the band 0.19 eV wide at half its height in the cold, and 0.37 eV at 300 K. The two states' parabolas cross 0.57 eV up, which is the classical barrier to capture without light. Any error in HSE06's gap passes into these energies. This capture is at the level (−1/−2), 1.48 eV above the valence-band top and 1.19 eV below the conduction-band bottom. That isn't among the levels above, since the state at a charge of −1 misses being stable by 0.26 eV where it comes nearest. In that state, with one unpaired electron and 66% of the atoms' spin on one Se, it has 2 In at 2.90 Å, 2 Ba at 3.29 Å and 2 Se at 3.42 Å. Stiff modes rule the phonons' mean energy, so the Huang–Rhys factor is a lower bound. In our tests in GaN, this method's emission peaks were 0.15 to 0.9 eV too low.", "With the Fermi level less than 0.10 eV above the valence-band top, or less than 0.62 eV below the conduction-band bottom, its energy is below zero, so it would form until it had pushed the Fermi level back.", "The charge +1 is stable by only 0.08 eV, which is within this method's error, so it may not be stable at all. Each charge's spin was chosen at a k-point that splits degenerate levels, and in PBEsol unless another came close there, so a higher one may be the true one. Only its likeliest places were calculated, so a lower one may have been missed. Only the nearest neighbours are listed, so longer bonds may be left out. HSE06 often makes so wide a gap too narrow, by a few tenths of an eV or, in the widest, by over 2 eV, so levels may lie further from one edge or both than is given, and one just inside the true gap may be missed. The edges' error also passes into the formation energies of charged states, and of those with a shallow or localised carrier."], "on_the_method": {"known_error": "This sort of defect wasn't checked systematically, but donors' levels deeper than 0.1 eV were 0.4 eV from measured ones on average, and anion vacancies' 0.6 eV; formation energies were 0.5 eV off for Schottky and Frenkel pairs, nearly all in halides, and a like calculation of neutral oxygen vacancies was 0.8 eV off."}}, "run_times": {"this_property": ["Our DFT code, r²SCAN single point, 2 runs (56 atoms): 13 s (9 k-points) and 30 s (3×3×3 k-mesh) on 16 vCPUs (AMD EPYC).", "Our DFT code, r²SCAN single point with band energies, 3 runs (56 atoms): from 22 s (9 k-points, bands at 4 k-points) to 35 s (3×3×3 k-mesh, bands at 4 k-points) on 16 vCPUs (AMD EPYC), summing to 90 s.", "Our DFT code, HSE06 single point (56 atoms, 3 k-points): 6.6 min on 32 vCPUs (AMD EPYC).", "Our DFT code, r²SCAN DFPT Γ-point phonons, permittivity and Born charges with their ground state (56 atoms, 2×2×2 k-mesh, further k-points of its own for the field's response): 9.4 min on 16 vCPUs (AMD EPYC).", "pydefect, finite-size charge corrections, 17 runs: 2 to 3 s each on 4 vCPUs (AMD EPYC), summing to 38 s.", "Its runs, timed or not, include those on the perfect crystal, and any on an element, but not those behind its hull of competing phases."]}}